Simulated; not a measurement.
{"formula": "S", "space_group": "C2", "property": "Bader charges", "method": {"name": "r²SCAN+rVV10, with Bader's analysis of the density", "program": "our DFT code", "known_error": "In our tests on over 100 crystals, our DFT code's and VASP's mean charges of an element differed by 0.01 e in the median, and by about 0.3 e at most, in perchlorates, where our DFT code's match a calculation with all the electrons."}, "notes": ["A Bader charge is not an oxidation state: in a salt it's usually smaller, and in an alloy it also counts how the atoms share the space.", "Our own script averages the atoms' charges, and gives any maximum of the density on a bond between two like atoms of a non-metal or metalloid to those atoms.", "The remaining notes are on the crystal's structure and ground state.", "Another structure of this formula, a measured one (COD 9011362) in space group Fddd, made of separate S₈ molecules, lies 6 meV per atom below the crystal.", "The gap in r²SCAN+rVV10 is typically 20 to 30% too narrow, by our tests."], "values": {"mean_charges_e": {"S": 0.0}, "mean_basin_volumes_Å3": {"S": 25.1}}, "structure": {"cell": {"a": 17.251, "b": 9.058, "c": 14.02, "beta": 113.27}, "sites": [["S", "2a", 0, 0, 0], ["S", "2b", 0, 0.2153, 0.5], ["S", "4c", 0.0175, 0.7124, 0.8535], ["S", "4c", 0.0225, 0.5082, 0.661], ["S", "4c", 0.0284, 0.2037, 0.2073], ["S", "4c", 0.0382, 0.0404, 0.3141], ["S", "4c", 0.0473, 0.5605, 0.9722], ["S", "4c", 0.0492, 0.6651, 0.572], ["S", "4c", 0.053, 0.0812, 0.6284], ["S", "4c", 0.0577, 0.607, 0.2817], ["S", "4c", 0.0608, 0.1348, 0.9334], ["S", "4c", 0.1908, 0.4079, 0.8936], ["S", "4c", 0.191, 0.8816, 0.2424], ["S", "4c", 0.1938, 0.9333, 0.5429], ["S", "4c", 0.2007, 0.4597, 0.2012], ["S", "4c", 0.2056, 0.9773, 0.8552], ["S", "4c", 0.2139, 0.3397, 0.6148], ["S", "4c", 0.2192, 0.5025, 0.5147], ["S", "4c", 0.2264, 0.819, 0.9684], ["S", "4c", 0.2381, 0.0285, 0.1666], ["S", "4c", 0.2407, 0.3141, 0.3244]], "relaxed_in": "r²SCAN+rVV10", "starting_structure": "a calculated one from the Materials Project"}, "ground_state": {"method": "r²SCAN+rVV10", "program": "our DFT code", "energy_above_hull_meV_per_atom": 6, "magnetic_order": "none"}, "notes_on_the_results": {"notes": ["The remaining notes are on the crystal's structure and ground state.", "The crystal's relaxation began in space group P2 with 80 atoms in the primitive cell, and ended within 0.03 Å of the higher symmetry of space group C2."]}, "run_times": {"this_property": ["Our DFT code, r²SCAN+rVV10 single point with Bader charges (40 atoms, 48 k-points): 44 s on 16 vCPUs (AMD EPYC)."]}}